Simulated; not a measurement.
{"formula": "HgS", "space_group": "P3_221", "property": "point defect", "of": {"defect": "F on S's site"}, "method": {"name": "HSE06 supercell at one k-point, with the atoms relaxed from where r²SCAN+rVV10 left them after a search in PBEsol, and corrected for its size, with r²SCAN+rVV10's changes of energy in a larger supercell of 144 atoms", "program": "VASP 6.6.1, with our DFT code for the band gap and the permittivities, and pydefect 0.10.1 for the correction", "known_error": "Twenty donors' levels were 0.13 eV from measured ones on average, but the eight deeper than 0.1 eV were 0.3 off and the worst 1.2; those tests had no larger supercell and no relaxation in the hybrid."}, "notes": ["Charges from +1 to −1 were calculated, in a supercell of 54 atoms whose images lie 12.0 Å apart. There, at one mean-value k-point, away from Γ, VASP relaxed eleven defect structures with PBEsol, and then, with r²SCAN+rVV10, the best at each charge that the defect held. A relaxation stops, often at its first step in the second functional, once it is predicted to gain under 4 meV more in the first or 8 meV in the second, and that gain is counted. One that runs out of steps may have up to 50 meV left. The size correction (after Kumagai and Oba) uses a static permittivity of 15 to 21 by axis.", "Only the nearest neighbours are listed, so longer bonds may be left out.", "The remaining notes are on the crystal's structure and ground state.", "The gap in r²SCAN+rVV10 is typically 20 to 30% too narrow, by our tests."], "values": {"host_band_gap_eV": 2.26, "stable_charges": [1, -1], "transition_levels": [{"charges": "+1/-1", "above_valence_band_eV": 1.51, "below_conduction_band_eV": 0.75}]}, "structure": {"cell": {"a": 4.161, "c": 9.534}, "sites": [["Hg", "3a", 0.2768, 0, "2/3"], ["S", "3b", 0.5076, 0, "1/6"]], "relaxed_in": "r²SCAN+rVV10", "starting_structure": "a measured one from the Crystallography Open Database"}, "ground_state": {"method": "r²SCAN+rVV10", "program": "our DFT code", "energy_above_hull_meV_per_atom": 0, "magnetic_order": "none"}, "notes_on_the_results": {"notes": ["VASP then relaxed the perfect cell and three of the defect's structures in HSE06, on the same lattice but without dispersion forces. The perfect cell's atoms moved by up to 0.02 Å, which gained 0.06 eV, and the defect's structures were given the same moves beforehand. The valence-band top is the perfect cell's highest level, moved by r²SCAN's step from its k-point to the true top. The gap of 2.26 eV is HSE06's by our DFT code on r²SCAN's structure, plus the 0.05 eV by which relaxing widened it at the cell's k-point. These values leave out spin–orbit coupling, which narrows the ground state's gap by 0.02 eV.", "With r²SCAN+rVV10, VASP also relaxed the states that are stable or nearly so in a larger supercell, of 144 atoms whose images lie 15.7 Å apart, and corrected them likewise. That changed their energies by +0.08 eV at +1, +0.12 eV at 0 and +0.14 eV at −1. HSE06 wasn't run in that cell, and its energies at those charges are given the same changes.", "As the Fermi level rises through the gap, the defect's charge goes from +1 to −1. (+1/−1) lies 1.51 eV above the valence-band top and 0.75 eV below the conduction-band bottom. It takes more than one electron at once (negative U), and there the charge 0 lies 0.60 eV higher.", "Counting from the valence-band top, the study from r²SCAN+rVV10's energies, in HSE06's gap of 2.21 eV on r²SCAN's structure, has (+1/−1) at 1.35 eV.", "At a charge of +1, it has 2 Hg at 2.27 Å, where S had 2 Hg at 2.37 Å, and lies 0.6 Å off the site. At a charge of −1, it has 5 Hg at 2.42 to 2.95 Å, where S had 2 Hg at 2.37 Å, and lies 1.2 Å off the site, and one Hg atom has moved 0.7 Å off its site.", "The defect's own relaxation in HSE06 gained 0.01 eV at +1, 0.04 eV at 0 and 0.01 eV at −1."]}, "run_times": {"this_property": ["Our DFT code, r²SCAN single point, 2 runs (6 atoms): 6 s (72 k-points) and 11 s (300 k-points) on 4 vCPUs (AMD EPYC).", "Our DFT code, r²SCAN single point with band energies, 4 runs (6 atoms): from 6 s (72 k-points, bands at 12 k-points) to 11 s (72 k-points, bands at 69 k-points) on 4 vCPUs (AMD EPYC), summing to 30 s.", "Our DFT code, HSE06 single point with band energies (6 atoms, 72 k-points, bands at 2 k-points): 20 s on 16 vCPUs (AMD EPYC).", "Our DFT code, r²SCAN DFPT Γ-point phonons, permittivity and Born charges with their ground state (6 atoms, 144 k-points, further k-points of its own for the field's response): 19 s on 16 vCPUs (AMD EPYC).", "pydefect, finite-size charge corrections, 14 runs: 2 to 3 s each on 4 vCPUs, summing to 34 s.", "Its runs, timed or not, include those on the perfect crystal, and the semilocal search for the defect's structures."]}}